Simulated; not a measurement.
{"film": "hydrogenated amorphous silicon nitride (SiN:H) with 20% H", "guest": "Ag", "charge": "+1", "method": "Plane-wave PAW DFT in our DFT code, at Γ, in fixed periodic cells with one added atom of the guest. Many starts were proposed by a learned potential, and r²SCAN found every structure here, with a cutoff of 330 eV, coarse grids and a held total spin. Energies are single points at those structures, with a free spin and the program's search for lower electronic states, in r²SCAN, r²SCAN+rVV10 and PBEsol at 570 eV, and in HSE06 and DD-PBE0 at 510 eV. (The cutoffs are smooth, and the program's warnings quote their upper ends, 10% higher.) Another method may prefer another site, spin or path than r²SCAN's. DD-PBE0 is PBE0 with 1/ε∞ of exact exchange, here 0.28. A full shell with a wide gap was tested for a magnetic state only in r²SCAN. There is no spin–orbit coupling, and no thermal or zero-point term. A cell's highest filled and lowest empty Kohn–Sham levels are given where they lie at the guest, shifted for its images, which can put them outside the gap.", "cells": "The film is modelled by 5 periodic cells, with no surface, which were chosen from 12 for a low energy and a wide gap. Each was built from chosen groups, with no dangling bond, by Wooten, Winer and Weaire's bond switching on our own rough springs, at a chosen 2.5 g/cm³, so its chemistry is assumed, and a deposited film has more defects. The learned potential PET-MAD-S 1.6 then relaxed each, with or without a brief anneal, and kept whichever of 40 or more local disturbances lowered it, and r²SCAN+rVV10 relaxed it to zero stress. This record uses 4 of them. Once relaxed, the fourth has one twofold N.", "check_against_measurements": "This has only loose comparisons. r²SCAN's barrier of Cu⁺ is 31% over a tracer's 1.1 eV in a CVD nitride with 16% H (Gupta et al., Appl. Phys. Lett., 1992, where the charge is our assumption). Na⁺'s is nine times a fit to flat-band shifts, whose prefactor is too low for a hop in the bulk. In the method's main check, which it missed, singly charged ions' barriers in SiO₂ and As₂Se₃ were about a quarter too low.", "known_errors": "Cells' barriers scatter by a median 21% of their mean. A missed chain leaves a barrier too high, and a missed site too low. Searched twice as hard from another seed, 11 barriers under 2.8 eV moved by a mean of 7% (37% at worst). Higher ones are usually too high: 11 moved by a mean of 12% (39% at worst), mostly downwards. The RPA, at r²SCAN's structures, differed from 113 full shells' barriers by a mean of 4%, and VASP's r²SCAN from 14 barriers by 1%. In cells four times as large, 9 barriers at charge +1 moved by a mean of 1.4%, and 3 other saddles weren't found again. Real films have rarer and deeper traps, and other defects, than a few small cells do.", "film_alone": {"atoms_in_a_cell": {"Si": 44, "N": 62, "H": 26}, "density_g_per_cm3": 2.55, "r²SCAN_permittivity_at_Γ_as_a_median_of_three_cells": {"static": 6.71, "optical": 3.53}, "gap_at_Γ_eV": {"r²SCAN": 4.3, "r²SCAN+rVV10": 4.19, "PBEsol": 3.71, "HSE06": 5.17, "DD-PBE0": 6.19}, "flaws_summed_over_these_cells": {"N with 4 bonds": 1, "N with 2 bonds": 1}}, "definitions": "A cell's barrier is the highest top on the lowest chain of hops found that takes the guest from its lowest site to a site at least 10 Å away, and counts from the lowest site. The search, in r²SCAN, pulled the guest from the low sites in many directions, ran elastic bands between some of them, converged the saddles that mattered, and relaxed to both sides of each. The other methods were run only at the first site and r²SCAN's one or two highest tops, so they can miss their own highest. It's that atom's own barrier, with no field and no other defect. The charge is the whole cell's, and the barrier has no correction for its images. The film's strain energy is that of its atoms as they stand, with the guest taken away, over the untouched film. Its lasting change compares the last site with the first, each emptied and relaxed. Two of the film's atoms count as bonded up to 0.33 Å over their covalent radii's sum, unless both are Si, Ge, B or P and they share two or more N, O or C neighbours. A bond is listed as broken or made only if their distance also changes by over 0.5 Å, and a metal's contacts with metals, Si or Ge aren't listed.", "this_charge's_mean_energy_over_the_stablest_at_mid-gap_eV": {"r²SCAN": 0.0, "HSE06": 0.0}, "mean_barrier_eV": {"r²SCAN": 1.12, "r²SCAN+rVV10": 1.14, "PBEsol": 1.09, "HSE06": 1.12, "DD-PBE0": 1.12}, "methods_spread_percent_of_r²SCAN's": 4, "methods_agree_on_the_cells'_order": true, "rates": {"about": "log₁₀ of the rate a second of such a move, from each method's mean barrier, with an assumed prefactor of 10¹³ a second, no field, and the film and the charge unchanged. An error of 0.2 eV is 1.5 powers of ten at 400 °C.", "100 °C": {"r²SCAN": -2.1, "r²SCAN+rVV10": -2.4, "PBEsol": -1.7, "HSE06": -2.1, "DD-PBE0": -2.1, "r²SCAN's_slowest_and_fastest_cells": [-4.9, 0.1]}, "400 °C": {"r²SCAN": 4.6, "r²SCAN+rVV10": 4.5, "PBEsol": 4.8, "HSE06": 4.6, "DD-PBE0": 4.6, "r²SCAN's_slowest_and_fastest_cells": [3.1, 5.9]}}, "by_cell": {"cell 1": {"search": "179 pulls and 5 bands met 40 sites and 17 converged saddles, in 5,425 force calls, of which the last 3,960 gained little or nothing.", "barrier_eV": {"r²SCAN": 0.95, "r²SCAN+rVV10": 0.96, "PBEsol": 0.98, "HSE06": 0.96, "DD-PBE0": 0.96, "RPA on r²SCAN's orbitals, at Γ only, with a screening cutoff of 400 eV": 1.05}, "r²SCAN": {"lowest_site": {"film's_bonds_changed": "none", "neighbours_Å": "N 2.24, N 2.35", "guest's_Bader_charge_e": 0.56, "cell's_moment_μB": 0, "film's_strain_energy_eV": 0.5, "atoms_within_3.6_Å_of_the_guest_xyz": "N 0.74 0.28 2.09; N -0.53 -0.72 -2.18; H 0.23 1.15 2.30; H 0.92 2.42 -0.07; H -0.40 0.13 -2.72; H 2.51 -0.60 -1.00; H -2.96 0.26 -0.05; N -2.76 0.40 -1.04; Si 0.93 -1.73 -2.28; Si -2.27 -1.08 -1.95; N 2.39 -0.84 -1.98; N 0.53 -3.02 -1.19; Si 0.23 -0.91 3.22; N -1.12 2.92 -1.58; N 2.91 1.54 1.20; Si 1.86 2.90 0.97; N -2.25 -2.57 -1.07; Si 2.44 0.64 2.55"}, "highest_top": {"distance_from_the_lowest_site_Å": 5.9, "film's_bonds_changed_since_then": "none", "neighbours_Å": "H 1.98, N 2.41", "guest's_Bader_charge_e": 0.62, "cell's_moment_μB": 0, "film's_strain_energy_eV": 0.73, "atoms_within_3.6_Å_of_the_guest_xyz": "H -1.34 -0.88 1.16; N 0.93 -1.08 1.95; H -1.56 -0.83 -1.68; H 1.20 -0.86 -2.17; H -0.68 2.26 1.15; H 1.79 -1.29 1.44; H 2.35 1.06 -0.89; N 1.05 -1.84 -1.92; N -1.42 2.48 0.49; H -2.27 1.14 -1.47; N -0.04 1.27 2.93; Si -2.77 -1.24 1.14; N 3.06 -1.28 -0.02; H -0.97 -2.94 1.35; Si -0.03 -2.48 2.38; Si 1.10 0.01 3.29; N -3.46 0.25 0.58; H 3.18 0.93 1.22; Si 2.37 -2.49 -1.00"}, "hops": [{"top_eV": 0.95, "neighbours_at_the_top_Å": "H 1.98, N 2.41", "next_site_eV": 0.67, "neighbours_there_Å": "H 2.12, N 2.37, N 2.45, N 2.57", "guest_moves_Å": 6.4, "film's_largest_move_Å": 1.1, "lesser_sites_passed": 3}, {"top_eV": 0.91, "neighbours_at_the_top_Å": "H 1.98, N 2.40", "next_site_eV": 0.15, "neighbours_there_Å": "H 2.25, N 2.27, N 2.28", "guest_moves_Å": 4.2, "film's_largest_move_Å": 1.1}, {"top_eV": 0.83, "neighbours_at_the_top_Å": "H 1.82, H 2.25, N 2.42, N 2.56", "next_site_eV": 0.65, "neighbours_there_Å": "H 2.03, N 2.36, N 2.37", "guest_moves_Å": 5.2, "film's_largest_move_Å": 0.4, "lesser_sites_passed": 1}, {"top_eV": 0.87, "neighbours_at_the_top_Å": "H 2.16, H 2.35, N 2.38, N 2.39", "next_site_eV": 0.66, "neighbours_there_Å": "N 2.34, N 2.40, N 2.41", "guest_moves_Å": 1.1, "film's_largest_move_Å": 1.9}, {"top_eV": 0.82, "neighbours_at_the_top_Å": "H 2.32, N 2.38, N 2.46", "next_site_eV": 0.17, "neighbours_there_Å": "N 2.39, N 2.49, N 2.63", "guest_moves_Å": 1.8, "film's_largest_move_Å": 1.9}, {"top_eV": 0.47, "neighbours_at_the_top_Å": "N 2.32, N 2.34, N 2.48", "next_site_eV": 0.07, "neighbours_there_Å": "N 2.23, N 2.35", "guest_moves_Å": 3.7, "film's_largest_move_Å": 0.8}], "film's_bonds_changed_at_the_end": "none", "lasting_change_in_the_film_eV": 0.14}}, "cell 2": {"search": "131 pulls and 10 bands met 40 sites and 10 converged saddles, in 4,645 force calls, of which the last 4,014 gained little or nothing.", "barrier_eV": {"r²SCAN": 1.0, "r²SCAN+rVV10": 1.03, "PBEsol": 0.99, "HSE06": 1.0, "DD-PBE0": 1.01}, "r²SCAN": {"lowest_site": {"film's_bonds_changed": "none", "neighbours_Å": "H 1.86, N 2.33, N 2.36", "guest's_Bader_charge_e": 0.55, "cell's_moment_μB": 0, "film's_strain_energy_eV": 0.01, "atoms_within_3.6_Å_of_the_guest_xyz": "H -0.23 0.73 -1.69; N 1.14 0.86 1.84; N -1.19 -1.94 0.59; H 1.30 -2.15 0.06; H -0.47 -2.58 0.91; Si 0.88 0.51 -2.72; N 1.74 -0.92 -2.28; Si -1.93 -1.26 2.04; Si -0.25 1.08 2.95; H 0.96 3.02 -0.16; Si 2.21 -0.51 2.23; Si 2.01 -2.27 -1.21; N -0.83 -0.57 3.13; N -2.97 0.01 1.55; N 3.19 -0.70 0.91; N 1.94 2.81 0.02; N 1.38 -1.95 2.61; N -3.13 -1.38 -1.08; Si 2.34 2.21 1.59"}, "highest_top": {"distance_from_the_lowest_site_Å": 6.8, "film's_bonds_changed_since_then": "none", "neighbours_Å": "H 1.77, H 2.30, N 2.32", "guest's_Bader_charge_e": 0.55, "cell's_moment_μB": 0, "film's_strain_energy_eV": 0.61, "atoms_within_3.6_Å_of_the_guest_xyz": "H 1.51 -0.92 -0.21; H -2.02 0.66 -0.90; N -1.93 -0.31 -1.26; H -0.74 2.25 0.25; H -0.88 -1.40 1.82; N -0.13 2.39 1.07; H -0.27 2.24 -1.48; Si 3.01 -0.64 0.04; H 0.21 -0.50 3.20; N -1.27 -2.31 2.04; N 3.21 1.12 0.24; N -1.80 1.00 2.72; H 1.37 -1.75 -2.65; Si 0.48 2.13 -2.73; Si -1.76 -0.05 -3.03; N -0.26 0.71 -3.49"}, "hops": [{"top_eV": 0.43, "neighbours_at_the_top_Å": "H 2.17, N 2.44, N 2.47, N 2.63", "next_site_eV": 0.32, "neighbours_there_Å": "H 2.29, N 2.38, N 2.41, N 2.61", "guest_moves_Å": 2.4, "film's_largest_move_Å": 1.4, "lesser_sites_passed": 1}, {"top_eV": 0.95, "neighbours_at_the_top_Å": "H 2.05, H 2.31, N 2.32, N 2.45", "next_site_eV": 0.26, "neighbours_there_Å": "H 1.91, N 2.22, N 2.30", "guest_moves_Å": 3.1, "film's_largest_move_Å": 1.7, "lesser_sites_passed": 1}, {"top_eV": 1.0, "neighbours_at_the_top_Å": "H 1.77, H 2.30, N 2.32", "next_site_eV": 0.63, "neighbours_there_Å": "H 1.95, N 2.29, N 2.47", "guest_moves_Å": 3.8, "film's_largest_move_Å": 1.4, "lesser_sites_passed": 1}, {"top_eV": 0.86, "neighbours_at_the_top_Å": "N 2.35, N 2.55", "next_site_eV": 0.69, "neighbours_there_Å": "H 2.01, N 2.44, N 2.48", "guest_moves_Å": 2.5, "film's_largest_move_Å": 0.7}], "film's_bonds_changed_at_the_end": "none", "lasting_change_in_the_film_eV": -0.02}}, "cell 3": {"search": "113 pulls and 10 bands met 39 sites and 19 converged saddles, in 5,838 force calls, of which the last 3,931 gained little or nothing.", "barrier_eV": {"r²SCAN": 1.2, "r²SCAN+rVV10": 1.2, "PBEsol": 1.16, "HSE06": 1.18, "DD-PBE0": 1.18}, "r²SCAN": {"lowest_site": {"film's_bonds_changed": "none", "neighbours_Å": "H 1.95, H 1.96, N 2.29, N 2.44", "guest's_Bader_charge_e": 0.55, "cell's_moment_μB": 0, "film's_strain_energy_eV": 0.32, "atoms_within_3.6_Å_of_the_guest_xyz": "H 1.91 0.06 0.38; H 0.31 -0.01 -1.93; N -1.96 1.06 -0.51; N -0.87 -0.72 2.16; H -1.74 2.02 -0.31; Si 2.59 -1.31 0.49; Si 0.63 -1.09 -2.95; N 1.65 -2.17 1.70; N -3.02 -1.18 0.51; Si 0.57 -1.50 2.91; Si -3.25 0.47 0.56; Si -1.49 0.79 2.88; H -0.54 1.90 2.71; H 0.43 -2.39 -2.33; Si -2.22 -1.74 1.89; N 2.53 -2.06 -1.08; H 1.66 2.95 -0.73; Si -2.54 1.01 -2.15; N -2.51 -0.82 -2.29"}, "highest_top": {"distance_from_the_lowest_site_Å": 7.6, "film's_bonds_changed_since_then": "none", "neighbours_Å": "H 1.67, N 2.27, N 2.29", "guest's_Bader_charge_e": 0.5, "cell's_moment_μB": 0, "film's_strain_energy_eV": 1.08, "atoms_within_3.6_Å_of_the_guest_xyz": "H 0.73 1.46 -0.38; N -0.30 -0.91 2.05; N 0.72 -1.56 -1.51; H 1.05 -2.05 -0.67; Si -1.18 -2.19 1.08; Si 0.19 2.83 -0.07; N -1.86 -2.08 -0.58; H 2.80 -0.82 0.65; H 2.41 1.72 -0.65; Si -1.29 0.37 2.81; N -2.47 1.02 1.71; N -1.50 2.82 -0.43; Si -0.73 -2.45 -1.97; N 0.03 -3.35 0.78"}, "hops": [{"top_eV": 1.02, "neighbours_at_the_top_Å": "H 1.82, H 2.25", "next_site_eV": 0.17, "neighbours_there_Å": "N 2.17, N 2.18", "guest_moves_Å": 4.4, "film's_largest_move_Å": 1.6, "lesser_sites_passed": 1}, {"top_eV": 0.31, "neighbours_at_the_top_Å": "N 2.17, N 2.19", "next_site_eV": 0.12, "neighbours_there_Å": "N 2.17, N 2.19", "guest_moves_Å": 0.0, "film's_largest_move_Å": 1.5}, {"top_eV": 0.78, "neighbours_at_the_top_Å": "H 2.18, N 2.22, N 2.47", "next_site_eV": 0.5, "neighbours_there_Å": "N 2.36, N 2.40, N 2.49, N 2.73", "guest_moves_Å": 3.9, "film's_largest_move_Å": 1.7, "lesser_sites_passed": 2}, {"top_eV": 1.2, "neighbours_at_the_top_Å": "H 1.67, N 2.27, N 2.29", "next_site_eV": 0.31, "neighbours_there_Å": "N 2.23, N 2.25, H 2.26, N 2.57", "guest_moves_Å": 3.8, "film's_largest_move_Å": 1.5, "lesser_sites_passed": 1}, {"top_eV": 0.93, "neighbours_at_the_top_Å": "N 2.48, N 2.55, N 2.58, N 2.63, N 2.76", "next_site_eV": 0.19, "neighbours_there_Å": "N 2.22, N 2.48", "guest_moves_Å": 2.7, "film's_largest_move_Å": 1.7, "lesser_sites_passed": 1}], "film's_bonds_changed_at_the_end": {"broken": {"Si–N": 2}, "made": {"Si–N": 2}}, "lasting_change_in_the_film_eV": 0.29}}, "cell 4": {"search": "269 pulls and 10 bands met 66 sites and 44 converged saddles, in 10,253 force calls, of which the last 3,869 gained little or nothing.", "barrier_eV": {"r²SCAN": 1.33, "r²SCAN+rVV10": 1.34, "PBEsol": 1.22, "HSE06": 1.35, "DD-PBE0": 1.34}, "r²SCAN": {"lowest_site": {"film's_bonds_changed": "none", "neighbours_Å": "N 2.23, N 2.62", "guest's_Bader_charge_e": 0.58, "cell's_moment_μB": 0, "film's_strain_energy_eV": 0.55, "atoms_within_3.6_Å_of_the_guest_xyz": "N 1.81 -1.13 -0.62; H -1.27 0.37 -2.23; N -2.50 0.78 0.02; H 0.30 1.90 -1.83; N 0.65 2.43 -1.03; H -2.94 -0.07 0.37; N 0.41 -2.33 1.83; H -0.57 -2.61 1.78; N -0.94 0.59 -3.16; N -1.02 2.92 1.34; Si 3.17 -1.15 0.43; Si -0.69 3.33 -0.35; Si 1.79 -2.27 -1.86; Si -2.48 1.98 1.36; N 3.22 0.09 1.59"}, "highest_top": {"distance_from_the_lowest_site_Å": 8.5, "film's_bonds_changed_since_then": "none", "neighbours_Å": "H 1.92, H 2.12, H 2.35, N 2.49", "guest's_Bader_charge_e": 0.6, "cell's_moment_μB": 0, "lowest_empty_level": {"over_the_film's_valence_edge_eV": 2.93, "share_on_the_guest": 0.28}, "film's_strain_energy_eV": 0.91, "atoms_within_3.6_Å_of_the_guest_xyz": "H 0.90 1.53 -0.73; H -0.30 -0.65 2.00; H -0.15 -0.25 -2.33; H 2.08 -0.06 -1.18; N -1.68 -1.78 -0.45; H 0.85 -2.40 -0.38; H -1.80 -1.84 0.56; N 0.27 -0.09 2.63; N 1.68 -2.17 0.17; N -1.23 2.01 1.54; N -2.78 0.98 -0.70; Si 2.79 -1.31 -0.83; Si -2.98 -0.71 -1.00; Si 0.73 2.89 -1.33; N -0.22 -0.79 -3.18; Si -0.74 1.31 3.03; Si -2.84 1.63 1.02; N -3.11 -0.03 1.64"}, "hops": [{"top_eV": 1.01, "neighbours_at_the_top_Å": "H 1.82, N 2.48, N 2.76", "next_site_eV": 0.23, "neighbours_there_Å": "H 1.89, N 2.32, N 2.36, N 2.66, N 2.72", "guest_moves_Å": 6.4, "film's_largest_move_Å": 1.8, "lesser_sites_passed": 3}, {"top_eV": 1.28, "neighbours_at_the_top_Å": "H 1.97, N 2.45", "next_site_eV": 0.93, "neighbours_there_Å": "N 2.30, N 2.32", "guest_moves_Å": 4.2, "film's_largest_move_Å": 1.7, "lesser_sites_passed": 4}, {"top_eV": 1.33, "neighbours_at_the_top_Å": "H 1.92, H 2.12, H 2.35, N 2.49", "next_site_eV": 0.79, "neighbours_there_Å": "N 2.23, N 2.29, H 2.29, N 2.41", "guest_moves_Å": 3.5, "film's_largest_move_Å": 1.9, "lesser_sites_passed": 2}, {"top_eV": 1.18, "neighbours_at_the_top_Å": "H 1.99, H 2.23, N 2.30, H 2.35", "next_site_eV": 0.42, "neighbours_there_Å": "N 2.22, H 2.24, N 2.48", "guest_moves_Å": 6.2, "film's_largest_move_Å": 1.1, "lesser_sites_passed": 3}], "film's_bonds_changed_at_the_end": "none", "lasting_change_in_the_film_eV": 0.0}}}, "doubts": ["Some of these results are doubtful; see the notes after them."], "notes_on_the_results": {"doubts": ["At the lowest site in cell 4, the guest binds to or undoes a flaw of the cell's own (N with 2 bonds), which may hold some of the charge, and may be rarer in a real film."]}, "run_times": ["further relaxations at one charge, in r²SCAN at the searches' cutoff, in our DFT code, 4 runs (133 atoms): 50 to 74 s each on one H100.", "a stretch of the search for hops, in r²SCAN at the searches' cutoff, in our DFT code, 4 runs (133 atoms): 494 to 1,000 s each on one H100.", "single points in r²SCAN, with the search for lower states, in our DFT code, 16 runs (132 to 133 atoms): 36 to 337 s each on 8 vCPUs (AMD EPYC 9755).", "single points in r²SCAN, then r²SCAN+rVV10, then PBEsol, with the search for lower states, in our DFT code, 12 runs (133 atoms): 80 to 119 s each on 8 vCPUs (AMD EPYC 9755).", "single points in HSE06, then DD-PBE0, with the search for lower states, in our DFT code, 12 runs (133 atoms): 14 to 24 s each on one H100.", "relaxations of the film with the guest taken out, in r²SCAN at the searches' cutoff, in our DFT code, 4 runs (132 atoms): 117 to 361 s each on 4 vCPUs (AMD EPYC 9755).", "single point with r²SCAN, then the RPA, in our DFT code, 3 runs (133 atoms): 38 s each on one H100.", "bands that could complete a lower chain, in r²SCAN at the searches' cutoff, in our DFT code, 2 runs (133 atoms): 41 to 69 s each on one H100."]}